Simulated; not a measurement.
{"formula": "Mn3Fe2Si3", "space_group": "P6_3/mcm", "property": "phonon spectrum", "method": {"name": "harmonic phonons by finite displacements in r²SCAN", "program": "The DFT code for the forces and phonopy 4.13 for the interpolation, with our own scripts for the force constants and sums", "known_error": "In our tests on crystals that r²SCAN makes magnetic metals, the highest optical frequency at Γ, without any longitudinal shift, was typically 4% from the measured one and at worst 19% (12 crystals), but it gave a stable ferromagnet (hcp Co) a large imaginary mode in two programs."}, "notes": ["The force constants are from frozen waves at 6 distinct wavevectors, on a superlattice that is at least 13 Å across.", "The electrons are smeared by 0.15 eV, which weakens any anomaly that comes from the Fermi surface.", "The sums over the modes are given whether or not the crystal survives to each temperature, and leave out anharmonicity, thermal expansion, the electrons' part and the spins' part.", "The k-points can move a metal's low modes far: in our tests a denser mesh raised one by half in one metal, and made a large imaginary one real in another.", "An instability that the Fermi surface causes between the calculated wavevectors could be missed, as could a weak one to a uniform strain.", "The Debye temperature is that of a Debye spectrum with the same mean frequency, and can lie far from the usual one, which rests on the sound waves.", "The dispersion's lines are in the reciprocal axes of the conventional cell, and run from Γ up to the wave that doubles the primitive cell. A point with * is interpolated, which is least sure for the lowest branches, and can make a real mode imaginary.", "The remaining notes are on the crystal's structure and ground state.", "r²SCAN can give a metal moments that are too large, or that the real one lacks, and can choose the wrong order.", "r²SCAN's large moments on Mn made several metals' volumes over 5% too large in our tests."], "values": {"has_imaginary_modes": false, "highest_frequency_cm-1": 429, "optical_frequencies_at_gamma_cm-1": [119, 119, 146, 149, 152, 152, 156, 156, 163, 178, 181, 184, 184, 192, 193, 193, 206, 219, 219, 231, 231, 237, 237, 242, 242, 277, 283, 283, 322, 322, 324, 325, 351, 378, 382, 382, 386, 386, 389, 405, 405, 409, 409, 421, 429], "frequencies_at_zone_boundary_cm-1": {"M": [79, 85, 96, 115, 124, 133, 143, 148, 156, 159, 162, 167, 168, 177, 189, 192, 193, 202, 209, 214, 220, 220, 229, 231, 232, 234, 237, 248, 278, 278, 282, 320, 321, 321, 323, 344, 365, 375, 380, 381, 384, 398, 399, 411, 418, 421, 423, 423], "A": [110, 110, 110, 110, 168, 168, 169, 169, 169, 169, 169, 169, 181, 181, 181, 181, 189, 189, 211, 211, 211, 211, 234, 234, 234, 234, 263, 263, 293, 293, 293, 293, 294, 294, 313, 313, 382, 382, 392, 392, 392, 392, 402, 402, 402, 402, 415, 415], "L": [128, 128, 139, 139, 157, 157, 162, 162, 172, 172, 173, 173, 184, 184, 184, 184, 204, 204, 206, 206, 215, 215, 222, 222, 224, 224, 274, 274, 277, 277, 294, 294, 295, 295, 306, 306, 376, 376, 386, 386, 387, 387, 407, 407, 411, 411, 412, 412]}, "dispersion_cm-1": {"(ζ, 0, 0)": {"ζ = 0": [0, 0, 0, 119, 119, 146, 149, 152, 152, 157, 157, 163, 178, 181, 184, 184, 192, 193, 193, 206, 219, 219, 231, 231, 237, 237, 242, 242, 277, 283, 283, 322, 322, 324, 325, 351, 378, 382, 382, 386, 386, 389, 405, 405, 409, 409, 421, 429], "ζ = 1/4*": [46, 51, 94, 114, 121, 136, 138, 152, 157, 159, 160, 164, 171, 174, 176, 185, 196, 197, 209, 215, 220, 225, 228, 230, 232, 233, 243, 248, 277, 281, 283, 322, 322, 322, 323, 350, 368, 370, 379, 386, 393, 396, 397, 405, 415, 418, 424, 425], "ζ = 1/2": [79, 85, 96, 115, 124, 133, 143, 148, 156, 159, 162, 167, 168, 177, 189, 192, 193, 202, 209, 214, 220, 220, 229, 231, 232, 234, 237, 248, 278, 278, 282, 320, 321, 321, 323, 344, 365, 375, 380, 381, 384, 398, 399, 411, 418, 421, 423, 423]}, "(ζ, ζ, 0)": {"ζ = 0": [0, 0, 0, 119, 119, 146, 149, 152, 152, 157, 157, 163, 178, 181, 184, 184, 192, 193, 193, 206, 219, 219, 231, 231, 237, 237, 242, 242, 277, 283, 283, 322, 322, 324, 325, 351, 378, 382, 382, 386, 386, 389, 405, 405, 409, 409, 421, 429], "ζ = 1/3*": [95, 95, 106, 108, 108, 111, 145, 145, 165, 165, 166, 175, 175, 185, 185, 185, 203, 203, 208, 209, 222, 223, 223, 229, 232, 232, 233, 239, 278, 278, 281, 320, 320, 324, 328, 328, 369, 382, 382, 384, 394, 395, 395, 407, 407, 424, 426, 426], "ζ = 1/2": [79, 85, 96, 115, 124, 133, 143, 148, 156, 159, 162, 167, 168, 177, 189, 192, 193, 202, 209, 214, 220, 220, 229, 231, 232, 234, 237, 248, 278, 278, 282, 320, 321, 321, 323, 344, 365, 375, 380, 381, 384, 398, 399, 411, 418, 421, 423, 423]}, "(0, 0, ζ)": {"ζ = 0": [0, 0, 0, 119, 119, 146, 149, 152, 152, 157, 157, 163, 178, 181, 184, 184, 192, 193, 193, 206, 219, 219, 231, 231, 237, 237, 242, 242, 277, 283, 283, 322, 322, 324, 325, 351, 378, 382, 382, 386, 386, 389, 405, 405, 409, 409, 421, 429], "ζ = 1/4": [59, 59, 123, 136, 136, 142, 142, 161, 161, 161, 170, 180, 180, 182, 183, 187, 195, 197, 197, 205, 205, 216, 225, 225, 233, 233, 242, 242, 280, 280, 284, 306, 313, 313, 325, 347, 379, 384, 386, 386, 389, 389, 404, 404, 406, 406, 415, 425], "ζ = 1/2": [110, 110, 110, 110, 168, 168, 169, 169, 169, 169, 169, 169, 181, 181, 181, 181, 189, 189, 211, 211, 211, 211, 234, 234, 234, 234, 263, 263, 293, 293, 293, 293, 294, 294, 313, 313, 382, 382, 392, 392, 392, 392, 402, 402, 402, 402, 415, 415]}}, "density_of_states": {"bin_width_cm-1": 25, "percent_of_modes": [0, 0, 1, 1, 4, 6, 14, 10, 12, 9, 1, 8, 7, 2, 2, 11, 11, 0]}, "mean_frequency_cm-1": 256, "mean_frequency_by_element_cm-1": {"Mn": 194, "Fe": 241, "Si": 327}, "debye_temperature_of_the_mean_frequency_K": 491, "widest_gap_cm-1": 14, "branch_groups": [{"branches": 36, "range_cm-1": [0, 351], "kinetic_energy_percent": {"Mn": 47, "Fe": 30, "Si": 23}}, {"branches": 12, "range_cm-1": [365, 429], "kinetic_energy_percent": {"Si": 80}}], "zero_point_energy_meV_per_atom": 47.6, "vibrational_free_energy_meV_per_atom": {"50 K": 47, "100 K": 46, "200 K": 35, "298 K": 15, "600 K": -86, "1000 K": -278}, "vibrational_entropy_J_per_K_mol_atoms": {"50 K": 0.9, "100 K": 5.1, "200 K": 15.3, "298 K": 23.5, "600 K": 39.6, "1000 K": 52.1}, "isochoric_heat_capacity_J_per_K_mol_atoms": {"50 K": 2.8, "100 K": 10.2, "200 K": 18.7, "298 K": 21.7, "600 K": 24.1, "1000 K": 24.6}, "isochoric_specific_heat_at_298_K_J_per_g_K": 0.482, "mean_on_site_force_constant_N_per_m": {"Mn": 138, "Fe": 212, "Si": 190}, "rms_displacement_along_one_axis_at_298_K_Å": {"Mn": 0.073, "Fe": 0.061, "Si": 0.067}, "rms_displacement_along_one_axis_at_0_K_Å": {"Mn": 0.042, "Fe": 0.038, "Si": 0.046}, "rms_displacement_by_axis_at_298_K_Å": {"Mn": {"c": 0.078, "perpendicular to c": 0.07}, "Fe": {"c": 0.055, "perpendicular to c": 0.064}, "Si": {"c": 0.073, "perpendicular to c": 0.064}}}, "structure": {"cell": {"a": 6.919, "c": 4.702}, "sites": [["Mn", "6g", 0.2384, 0, 0.25], ["Fe", "4d", "1/3", "2/3", 0], ["Si", "6g", 0.5978, 0, 0.25]], "relaxed_in": "r²SCAN", "starting_structure": "a calculated one from the Open Quantum Materials Database"}, "ground_state": {"method": "r²SCAN", "program": "dft", "energy_above_hull_meV_per_atom": 0, "magnetic_order": "ferromagnetic"}, "notes_on_the_results": {"notes": ["The zone's boundary is listed only where a wave doubles the cell. The softest mode there has 42% of its kinetic energy on Mn, 35% on Fe and 23% on Si, and moves the atoms mostly along c.", "The forces are those of its calculated ferromagnetic order at 0 K."]}, "run_times": {"this_property": ["r²SCAN single point, 25 runs (spin-polarised): from 28 s (16 atoms, 768 k-points) to 13 min (32 atoms, 384 k-points) on 16 vCPUs, summing to 2.6 h.", "r²SCAN single point, 10 runs (64 atoms, 192 k-points, spin-polarised): 10 to 25 min each on 32 vCPUs, summing to 2.2 h.", "phonopy, phonon spectrum and thermal properties from given force constants (16 atoms): 2 s on 4 vCPUs (Intel Xeon).", "phonopy, phonon density of states from given force constants (16 atoms): 1 s on 4 vCPUs (Intel Xeon).", "phonopy, phonon dispersion from given force constants (16 atoms): 1 s on 4 vCPUs (Intel Xeon).", "Together these used 111 vCPU-hours."]}}